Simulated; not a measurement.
{"formula": "ZnInGaO4", "space_group": "R3m", "property": "a dopant's or impurity's charge states, levels and formation energy", "of": {"defect": "Na on Ga's site"}, "series": ["Guests on Ga's site in ZnInGaO4 (R3m)", "Na on Ga's site in different crystals"], "results": {"r²SCAN": {"method": {"name": "r²SCAN supercell at one k-point, searched from several starting structures in PBEsol, corrected for its size, and set against HSE06's band edges, with the energies of the states that are stable or nearly so from a larger supercell of 175 atoms", "program": "VASP 6.6.1 for the supercells and the alignment of the band edges, and our DFT code for the host's permittivities, gap in HSE06 and competing phases, with our own scripts for the search, the relaxations and the size correction", "known_error": "As it's run here, against 16 measured levels of s and p elements on a site (12 in Si or Ge), this method was 0.09 eV off on average, or 7% of the gap (34% at worst), where guessing mid-gap is 31% off. That passed our mark. It gave no value for 2 more. The tests of the method as it's run here weren't blind: the calculation, and our rules for which values count, were refined after results on those cases had been seen, though nothing was fitted to them. Localised holes have come out as much as 0.8 eV too deep, which for Zn in Ga₂O₃ was 108% of the measured depth. Formation energies were checked only for 8 interstitial 3d metals in Si, and were 0.43 eV (16%) from measured ones on average, and mostly too low.", "formation_energies": "They are VASP's, all raised by 0.06 eV, which is our DFT code's difference from it on single points at a charge of −2, each with its own elements. That is because VASP's PAW files here are lighter."}, "values": {"host_band_gap_in_HSE06_eV": 3.03, "stable_charges": [0, -1, -2], "further_charges_may_be_stable": true, "transition_levels": [{"charges": "0/-1", "above_valence_band_eV": null, "below_conduction_band_eV": null}, {"charges": "-1/-2", "rests_on": "the carrier's orbital in the distorted cell without it, which avoids self-interaction", "above_valence_band_eV": 1.64, "below_conduction_band_eV": 1.39, "kind": "hole localised at the defect"}], "formation_energy_with_fermi_level_at_valence_band_top_eV": {"0": 4.48, "-1": 4.49, "-2": 6.13}, "formation_energy_with_fermi_level_in_mid_gap_eV": 2.97, "growth_for_these_energies": {"favours_the_defect": "most", "chemical_potentials_from_elements_at_0_K_eV": {"Na": -2.34, "Ga": -3.76}, "in_equilibrium_with": ["the phases into which the crystal would decompose, in its place", "O₂ gas at 1000 K and 1 bar", "solid ZnO from the Materials Project", "solid In₂O₃ from the Materials Project", "solid NaInO₂ from the Materials Project", "solid ZnGa₂O₄ from the Materials Project"]}, "unpaired_electrons": {"0": 0, "-1": 1, "-2": 0}}, "bader_charges": {"method": "Bader's partition of r²SCAN's density in our DFT code, on VASP's structures and spins, in units of e. They are usually much smaller than formal charges.", "by_the_cell's_charge": {"0": {"guest": 0.85, "atom_that_it_replaces": 1.99, "nearest_neighbours": [{"element": "O", "count": 5, "mean_charge": -1.1, "in_the_perfect_crystal": -1.33}]}, "−2": {"guest": 0.85, "atom_that_it_replaces": 1.99, "nearest_neighbours": [{"element": "O", "count": 5, "mean_charge": -1.35, "in_the_perfect_crystal": -1.33}]}}}, "second_code": {"method": "Our DFT code repeated the stable states in r²SCAN as single points on VASP's structures and spins, with its own PAW files and its own energies of the elements. It then searched each for a lower electronic state, with the spin free and the atoms held. The structures, the band edges, any change in a larger supercell and any hydrogen-like estimate are taken from the first calculation, so those aren't checked. For a localised carrier only the closed shell at its structure was repeated, since its energy is taken from that.", "levels_above_valence_band": {"(−1/−2)": {"VASP_eV": 1.64, "dft_eV": 1.62, "difference_as_percent_of_the_gap": -0.7}}, "formation_energy_from_the_elements_in_mid_gap": {"VASP_eV": 4.33, "dft_eV": 4.39, "difference_as_percent": 1.4}, "search_by_charge": {"0": "It found no state more than 0.05 eV lower.", "−2": "It found no state more than 0.05 eV lower."}}}, "HSE06": {"method": {"name": "HSE06 supercell at one k-point, with the atoms relaxed from where r²SCAN left them after a search in PBEsol, and from its own state with a further hole, and corrected for its size, with r²SCAN's changes of energy in a larger supercell of 175 atoms", "program": "Our DFT code, after the semilocal runs in VASP 6.6.1, with our own scripts for the search, the relaxations and the size correction", "known_error": "As it's run here, against 18 measured levels of s and p elements on a site (13 in Si or Ge), this method was 0.08 eV off on average, or 9% of the gap (36% at worst), and mostly too high, where guessing mid-gap is 32% off. That passed our mark. The tests of the method as it's run here weren't blind: the calculation, and our rules for which values count, were refined after results on those cases had been seen, though nothing was fitted to them. It usually binds a localised hole less deeply than the study in r²SCAN does."}, "values": {"host_band_gap_eV": 3.06, "stable_charges": [0, -1, -2], "further_charges_may_be_stable": true, "transition_levels": [{"charges": "0/-1", "above_valence_band_eV": 0.56, "below_conduction_band_eV": 2.5}, {"charges": "-1/-2", "above_valence_band_eV": 1.41, "below_conduction_band_eV": 1.64}], "capture_of_a_carrier": {"charge_before": -1, "captures": "electron", "zero_phonon_line_eV": 1.64, "relaxation_energy_eV": 1.06, "mean_phonon_energy_meV": 45, "huang_rhys_factor": 23.4, "classical_barrier_to_nonradiative_capture_eV": 0.08, "emission_peak_if_radiative_eV": null, "emission_width_at_300_K_eV": null}}}, "DD-RSH-CAM": {"method": {"name": "DD-RSH-CAM supercell at one k-point, with the atoms relaxed from where r²SCAN left them after a search in PBEsol, and from its own state with a further hole, and corrected for its size, with r²SCAN's changes of energy in a larger supercell of 175 atoms", "program": "Our DFT code, after the semilocal runs in VASP 6.6.1, with our own scripts for the search, the relaxations and the size correction", "known_error": "As it's run here, against 16 measured levels of s and p elements on a site (13 in Si or Ge), this method was 0.10 eV off on average, or 10% of the gap (42% at worst), and mostly too high, where guessing mid-gap is 31% off. That passed our mark. It gave no value for 2 more. The tests of the method as it's run here weren't blind: the calculation, and our rules for which values count, were refined after results on those cases had been seen, though nothing was fitted to them. Localised holes have come out over 1 eV too deep, which for Li in MgO is over 150% of the measured depth."}, "values": {"host_band_gap_eV": 4.49, "stable_charges": [0, -1, -2], "further_charges_may_be_stable": true, "transition_levels": [{"charges": "0/-1", "above_valence_band_eV": 1.81, "below_conduction_band_eV": 2.68}, {"charges": "-1/-2", "above_valence_band_eV": 2.8, "below_conduction_band_eV": 1.68}], "capture_of_a_carrier": {"charge_before": 0, "captures": "electron", "zero_phonon_line_eV": 2.68, "relaxation_energy_eV": 1.15, "mean_phonon_energy_meV": 49, "huang_rhys_factor": 23.7, "classical_barrier_to_nonradiative_capture_eV": 0.51, "emission_peak_if_radiative_eV": 1.53, "emission_width_at_300_K_eV": 0.65}}}}, "formation_energy_from_the_elements_in_mid_gap": {"about": "The guest comes from its element at 0 K, and any atom that it replaces returns to its own, so no compound limits their chemical potentials. The Fermi level is in the middle of HSE06's gap, and each method has its own lowest charge there. The elements have r²SCAN's structures and magnetic orders in each method, but for weak moments and moves worth under 0.05 eV, and any change that r²SCAN found in a larger supercell is added in each, unless the notes on HSE06 say otherwise. Unless it's noted otherwise, the r²SCAN and rev-vdW-DF2 values are VASP's, shifted by our DFT code's difference from it on single points in r²SCAN. The HSE06 value comes from the same code and supercells as its levels, with no dispersion forces. The rev-vdW-DF2 value comes from single points in VASP on r²SCAN's structures and spins, at each charge within 0.5 eV of the lowest in r²SCAN. HSE06's and rev-vdW-DF2's formation energies haven't been checked against measurements. The charge in mid-gap is −1 in r²SCAN, −2 in HSE06.", "r²SCAN": {"program": "VASP, shifted towards our DFT code", "charge": -1, "energy_eV": 4.39}, "HSE06": {"program": "our DFT code", "charge": -2, "energy_eV": 4.69, "by_charge_with_fermi_level_at_valence_band_top_eV": {"0": 5.77, "−1": 6.33, "−2": 7.75}}, "rev-vdW-DF2": {"no_value": "In r²SCAN the state in mid-gap has a localised carrier that this functional isn't expected to hold, so it wasn't run."}, "agreement": {"on_the_sign": "they agree", "spread_eV": 0.3, "spread_as_percent_of_the_mean_size": 7}}, "explaining_quantities": {"about": "These are for the first supercell, and the charges that came out stable, except those whose energy is only an estimate. Each functional relaxes from the last one's structure, and stops once it's predicted to gain under 8 meV more (16 in r²SCAN, after its first step), so distances may be a few hundredths of an Å off its own minimum, or still the last one's. One k-point can split bonds that should be equal, by as much as 6% for a soft centre in a narrow gap, and so a splitting of that size doesn't show a real distortion. A guest's move off its site may be false too. Orbitals are Kohn–Sham ones at the supercell's one k-point, which misses the band edges, and count from that functional's own valence-band top with no correction for the cell's charge, so they aren't transition levels. The nearest atoms needn't all be bonded.", "host_band_edges_on_r²SCAN's_structure_with_the_mean_potentials_aligned": {"r²SCAN": {"valence_band_top_eV": 0.0, "conduction_band_bottom_eV": 1.76}, "HSE06": {"valence_band_top_eV": -0.96, "conduction_band_bottom_eV": 2.07}}, "host_static_permittivity_in_r²SCAN_principal_values": [9.4, 9.4, 13.0], "r²SCAN": {"moments_and_shares": "within VASP's atomic spheres", "nearest_atoms_of_the_replaced_atom_Å": {"O": [1.91, 1.91, 1.91, 1.95, 1.97]}, "by_charge": {"0": {"nearest_atoms_Å": {"O": [2.09, 2.11, 2.14, 2.14, 2.14]}, "guest_off_its_site_Å": 0.49, "largest_move_of_a_host_atom_Å": 0.97, "the_cell's_moment_μB": 0, "highest_filled_orbital": {"eV": 0.15, "percent_on_the_guest": 0}, "lowest_empty_orbital": {"eV": 2.43, "percent_on_the_guest": 0}}, "-1": {"nearest_atoms_Å": {"O": [2.1, 2.11, 2.11, 2.11, 2.35]}, "guest_off_its_site_Å": 0.04, "largest_move_of_a_host_atom_Å": 0.34, "percent_of_the_trapped_carrier_on_the_guest": 1}, "-2": {"nearest_atoms_Å": {"O": [2.11, 2.11, 2.11, 2.17, 2.28]}, "guest_off_its_site_Å": 0.08, "largest_move_of_a_host_atom_Å": 0.39, "the_cell's_moment_μB": 0, "highest_filled_orbital": {"eV": 0.23, "percent_on_the_guest": 0}, "lowest_empty_orbital": {"eV": 3.0, "percent_on_the_guest": 0}}}}, "HSE06": {"moments_and_shares": "Hirshfeld's and Voronoi's, in our DFT code", "nearest_atoms_of_the_replaced_atom_Å": {"O": [1.91, 1.91, 1.91, 1.95, 1.97]}, "by_charge": {"0": {"nearest_atoms_Å": {"O": [2.1, 2.1, 2.1, 2.17, 2.28]}, "guest_off_its_site_Å": 0.05, "largest_move_of_a_host_atom_Å": 0.37, "the_cell's_moment_μB": 2, "moment_on_the_guest_μB": 0.03, "highest_filled_orbital": {"eV": 0.09, "percent_on_the_guest": 0}, "lowest_empty_orbital": {"eV": 1.1, "percent_on_the_guest": 2}}, "-1": {"nearest_atoms_Å": {"O": [2.1, 2.12, 2.12, 2.12, 2.38]}, "guest_off_its_site_Å": 0.06, "largest_move_of_a_host_atom_Å": 0.35, "the_cell's_moment_μB": 1, "moment_on_the_guest_μB": 0.01, "highest_filled_orbital": {"eV": 0.16, "percent_on_the_guest": 0}, "lowest_empty_orbital": {"eV": 1.75, "percent_on_the_guest": 2}}, "-2": {"nearest_atoms_Å": {"O": [2.13, 2.13, 2.13, 2.18, 2.28]}, "guest_off_its_site_Å": 0.07, "largest_move_of_a_host_atom_Å": 0.38, "the_cell's_moment_μB": 0, "highest_filled_orbital": {"eV": 0.28, "percent_on_the_guest": 1}, "lowest_empty_orbital": {"eV": 4.31, "percent_on_the_guest": 1}}}}, "DD-RSH-CAM": {"moments_and_shares": "Hirshfeld's and Voronoi's, in our DFT code", "nearest_atoms_of_the_replaced_atom_Å": {"O": [1.91, 1.91, 1.91, 1.95, 1.96]}, "by_charge": {"0": {"nearest_atoms_Å": {"O": [2.1, 2.11, 2.11, 2.19, 2.26]}, "guest_off_its_site_Å": 0.07, "largest_move_of_a_host_atom_Å": 0.37, "the_cell's_moment_μB": 2, "moment_on_the_guest_μB": 0.04, "highest_filled_orbital": {"eV": 0.18, "percent_on_the_guest": 0}, "lowest_empty_orbital": {"eV": 3.5, "percent_on_the_guest": 4}}, "-1": {"nearest_atoms_Å": {"O": [2.1, 2.13, 2.13, 2.13, 2.42]}, "guest_off_its_site_Å": 0.08, "largest_move_of_a_host_atom_Å": 0.37, "the_cell's_moment_μB": 1, "moment_on_the_guest_μB": 0.01, "highest_filled_orbital": {"eV": 0.26, "percent_on_the_guest": 0}, "lowest_empty_orbital": {"eV": 4.28, "percent_on_the_guest": 3}}, "-2": {"nearest_atoms_Å": {"O": [2.15, 2.15, 2.15, 2.18, 2.29]}, "guest_off_its_site_Å": 0.04, "largest_move_of_a_host_atom_Å": 0.36, "the_cell's_moment_μB": 0, "highest_filled_orbital": {"eV": 0.41, "percent_on_the_guest": 1}, "lowest_empty_orbital": {"eV": 5.8, "percent_on_the_guest": 1}}}}}, "structure": {"host": {"relaxed_in": "r²SCAN", "relaxed_by": "our DFT code", "cell": {"a": 3.311, "c": 25.765}, "sites": [["Zn", "3a", 0, 0, 0], ["In", "3a", 0, 0, 0.2157], ["Ga", "3a", 0, 0, 0.4317], ["O", "3a", 0, 0, 0.0977], ["O", "3a", 0, 0, 0.3553], ["O", "3a", 0, 0, 0.5074], ["O", "3a", 0, 0, 0.9235]], "starting_structure": "a calculated one from the Materials Project"}, "defect_in_r²SCAN": {"supercell_vectors_Å": [[-4.966, -8.601, 0.0], [4.966, -8.601, 0.0], [-1.655, -4.779, 8.588]], "the_16_nearest_atoms_from_the_guest_by_charge_Å": {"0": [["O", -1.66, 1.25, 0.23], ["O", 0.2, -1.99, 0.69], ["O", 1.74, 1.07, 0.65], ["O", 0.15, 0.16, -2.13], ["O", 0.9, 0.62, 1.84], ["Zn", 0.2, -1.77, -2.16], ["Zn", -1.54, 1.18, -2.09], ["Zn", 1.8, 1.14, -2.22], ["Ga", -1.47, -2.76, 0.44], ["Ga", -3.14, 0.19, 0.37], ["Ga", 1.87, -2.73, 0.41], ["Ga", -1.45, 3.05, 0.36], ["O", -1.44, -2.71, -1.57], ["Ga", 3.52, 0.13, 0.48], ["O", -3.09, -1.73, 0.38], ["O", 1.83, -2.67, -1.54]], "-1": [["O", 0.01, 0.0, 2.1], ["O", -1.81, 1.05, -0.21], ["O", 0.0, -2.09, -0.22], ["O", 1.81, 1.06, -0.23], ["O", 0.0, 0.01, -2.35], ["Zn", -0.01, -2.01, -2.5], ["Zn", 1.74, 1.02, -2.5], ["Zn", -1.75, 1.02, -2.51], ["Ga", 1.65, -2.87, -0.05], ["Ga", -1.65, -2.87, -0.04], ["Ga", 3.32, 0.02, -0.05], ["Ga", 1.67, 2.88, -0.04], ["Ga", -3.33, 0.02, -0.05], ["Ga", -1.67, 2.88, -0.05], ["In", -1.65, 0.96, 2.97], ["In", 0.0, -1.89, 3.03]], "-2": [["O", -1.83, 1.06, -0.02], ["O", 1.83, 1.07, -0.01], ["O", -0.01, -2.11, -0.01], ["O", 0.0, 0.0, 2.17], ["O", -0.01, 0.0, -2.28], ["Zn", -1.68, 0.97, -2.35], ["Zn", 1.65, 0.98, -2.36], ["Zn", -0.02, -1.92, -2.36], ["Ga", 3.32, 0.01, 0.07], ["Ga", 1.65, -2.88, 0.07], ["Ga", -1.68, 2.88, 0.08], ["Ga", -3.33, 0.01, 0.08], ["Ga", 1.67, 2.88, 0.1], ["Ga", -1.66, -2.89, 0.1], ["In", -1.65, 0.95, 3.07], ["In", 1.64, 0.95, 3.09]]}}}, "notes": {"on all the methods": ["Charges from 0 to −2 were calculated, in a supercell of 63 atoms whose images lie 9.9 Å apart. There, at one mean-value k-point, away from Γ, VASP relaxed 31 defect structures with PBEsol, and then, with r²SCAN, the best at each charge that the defect held. A relaxation stops, often at its first step in the second functional, once it is predicted to gain under 4 meV more in the first or 8 meV in the second (16 after its first step), and that gain is counted. One that runs out of steps may have up to 50 meV left. The size correction (after Kumagai and Oba) uses a static permittivity of 9.4 to 13.0 by axis. Of the structures in PBEsol, 16 began from random distortions, at charges of 0 and −2. Where PBEsol left other forms near the best there, the lowest few were relaxed in r²SCAN too. That stage found no clearly lower state that is counted.", "No run was made at a positive charge, since the search stops where PBEsol shows no level of the defect's own for more holes, so such a state isn't ruled out.", "Only the nearest neighbours are listed, so longer bonds may be left out.", "Every value leaves out spin–orbit coupling, which in r²SCAN narrows the host's gap by 0.02 eV (1%).", "The host was relaxed with its symmetry kept. On a coarser k-mesh that both codes took, VASP's gap with the supercell's PAW files differs from our DFT code's in HSE06 by −0.051 eV (−1.7%), and in DD-RSH-CAM by −0.065 eV (−1.5%). The conduction-band bottom is set by our DFT code's gap, so depths below it from VASP's cells would change by as much against VASP's own.", "DD-RSH-CAM's share of exact exchange comes from the electronic permittivity in r²SCAN, and wasn't made self-consistent. Fitted to the screening in the random-phase approximation on r²SCAN's bands, its inverse range is 1.45 Å⁻¹.", "The search can still miss a lower structure. In 91 settled defects of a random sample, twelve further random starting structures at each charge that they held lowered the least energy at some Fermi level by over 0.1 eV in 11, in r²SCAN's first supercell. The median of those falls was 0.4 eV (17% of the gap), and the largest 1.9 eV. Counting unstable charges too, 27 of 424 states fell by over 0.1 eV. This record's values include no such further random structures.", "To scale any error here, 0.1 eV is 3.3% of this crystal's gap in HSE06. The tests and other runs of ours that the methods' notes cite mostly used earlier builds of the programs."], "on r²SCAN": ["Aligned by the mean electrostatic potential, HSE06's valence-band top lies 0.96 eV below r²SCAN's, and its conduction-band bottom 0.32 eV above r²SCAN's, whose gap is 1.76 eV with the supercell's settings. Unless it is said below, a deep level stays put while those edges move, so its depth changes by that edge's shift.", "With r²SCAN, VASP also relaxed the states that are stable or nearly so in a larger supercell, of 175 atoms whose images lie 12.8 Å apart, and corrected them likewise. That changed their energies by −0.08 eV at 0, −0.05 eV at −1 with the hole trapped and −0.07 eV at −2. The results include those changes, while the structures and the relaxation that follows a capture are the first cell's. Any other charge takes the change of the nearest one that was repeated without a trapped carrier. Counting from the valence-band top, the first cell alone gave (0/−1) not settled; (−1/−2) at 1.66 eV.", "The level (0/−1) isn't settled, since if the localised hole comes out too deep, it comes out too near the valence band. The crossing (0/−2) doesn't depend on that, and lies 0.82 eV above the valence-band top. At the level (−1/−2) the hole is localised on a single O (one with 1 Na and 3 Zn neighbours). Its energy is taken from the orbital that it empties, in the distorted cell with that orbital filled, since r²SCAN would spread it out, and moves with the valence-band top from r²SCAN to HSE06.", "At a charge of −2, it has 5 O at 2.11 to 2.28 Å, where Ga had 5 O at 1.91 to 1.97 Å. At a charge of 0, it has 5 O at 2.09 to 2.14 Å, where Ga had 5 O at 1.91 to 1.97 Å, and lies 0.5 Å off the site, and one O atom has moved 1.0 Å off its site, and two O have formed a bond of 1.52 Å. At a charge of −1 the defect has the localised hole. 78% of its orbital is on one O. The O's 3 bonds to Zn, of 1.93 Å, lengthen by 0.09 Å, and its bond to Na, of 2.28 Å, lengthens by 0.07 Å.", "These energies put the crystal 22 meV per atom above its competing phases of other formulas, which is within the functional's error, so it is taken as level with them, which narrows the chemical potentials' range or fixes them.", "The atoms then move, by 3.0 amu^½ Å in mass-weighted distance, and give 0.91 eV to phonons, so the emission peaks at 0.48 eV. Of that relaxation, 0.35 eV is the correction for the cell's size, mostly for the ions' polarisation beyond it. The motion and its forces are only those within the cell. By the forces that set off that motion, the phonons' mean energy is 46 meV, and so the Huang–Rhys factor is 20. That makes the band 0.48 eV wide at half its height in the cold, and 0.57 eV at 300 K. The two states' parabolas cross 0.06 eV up, which is the classical barrier to capture without light. Any error in HSE06's gap passes into these energies. Stiff modes rule the phonons' mean energy, so the Huang–Rhys factor is a lower bound. By these energies so much of what the capture frees goes to phonons that it would hardly give light, so its peak and width are only for information. In our tests of an earlier version of this method in GaN, emission peaks were 0.15 to 0.9 eV too low, or 4 to 26% of its gap.", "By this method a hole also traps itself in the perfect crystal, by perhaps 0.25 eV, so no more than the rest of its depth binds it to the defect.", "These numbers aren't settled, and are only for information. Counted from the valence-band top, the runs put the level (0/−1) at 0.01 eV.", "O₂ is taken as no richer than at 1000 K and 1 bar, and all else is at 0 K.", "HSE06 often makes so wide a gap too narrow, by a few tenths of an eV or, in the widest, by over 2 eV, so levels may lie further from one edge or both than is given, and one just inside the true gap may be missed. The edges' error also passes into the formation energies of charged states, and of those with a shallow or localised carrier.", "The chemical potentials rest on energies at 0 K in r²SCAN, by our DFT code, of the elements, the host and any competing phases, each relaxed within its symmetry and searched for lower magnetic states in small cells. Those phases were picked from lists of known and predicted crystals by earlier calculations and learned potentials' estimates, so one may have been missed. Unmeasured cells that seem to be only the host with a little of the guest weren't counted.", "Between the charges 0 and −2 this Na's Bader charge changes by only 0.01 e, so the carriers that make that difference probably lie mostly on the host's atoms.", "This Na has no valence electron left to give once the defect's charge is −2, so at 0 the further holes are on the host's atoms."], "on HSE06": ["Our DFT code then relaxed the perfect cell and five of the defect's structures in HSE06, on the same lattice. The perfect cell's atoms moved by up to 0.01 Å, which gained 0.01 eV, and the defect's structures were given the same moves beforehand. The valence-band top and the gap of 3.06 eV are HSE06's by our DFT code for the crystal's own cell, whose atoms were relaxed likewise, but on a k-mesh and with its symmetry kept. That widened the gap by 0.03 eV.", "At each structure's end our DFT code searched for a lower electronic state, with the net spin free. The atoms were held in that search, so it can miss a state that is lower only once they have moved. For the states that count it found none more than 0.03 eV lower.", "At a charge of 0 the defect was also relaxed from this hybrid's state at a charge of −1, with a further hole put on another O nearby, which gave the state that counts, whose gain on relaxing is from there. It takes the larger supercell's change at −1, whatever is said of its own charge.", "With r²SCAN, VASP also relaxed the states that are stable or nearly so in a larger supercell, of 175 atoms whose images lie 12.8 Å apart, and corrected them likewise. That changed their energies by −0.08 eV at 0, −0.05 eV at −1 and −0.07 eV at −2. HSE06 wasn't run in that cell, and its energies at those charges are given the same changes. Any other charge takes the change of the nearest one that was repeated without a trapped carrier. Where its own hole is spread and not trapped, that state takes the change of the one without it.", "As the Fermi level rises through the gap, the defect's charge goes from 0 to −1, then −2. (0/−1) lies 0.56 eV above the valence-band top and 2.50 eV below the conduction-band bottom. (−1/−2) lies 1.41 eV above the valence-band top and 1.64 eV below the conduction-band bottom. No positive state was found to be stable in the gap.", "Counting from the valence-band top, the study from r²SCAN's energies, in HSE06's gap of 3.03 eV on r²SCAN's structure, has (0/−1) unsettled at 0.01 eV; (−1/−2) at 1.64 eV. That study's energy at a charge of −1 isn't plain r²SCAN's, whose self-interaction tends to spread a carrier. The trapped hole's energy is taken from its orbital, as calculated in the same structure without that carrier.", "At a charge of −2, it has 5 O at 2.13 to 2.28 Å, where Ga had 5 O at 1.91 to 1.97 Å. At a charge of −1, with one unpaired electron and 83% of the atoms' spin on one O, it has 5 O at 2.10 to 2.38 Å, where Ga had 5 O at 1.91 to 1.97 Å. At a charge of 0, with two unpaired electrons and 75% of the atoms' spin on two O, it has 5 O at 2.10 to 2.28 Å, where Ga had 5 O at 1.91 to 1.97 Å.", "The defect's own relaxation in HSE06 gained 0.59 eV at 0, 0.03 eV at −1 and 0.02 eV at −2. With self-interaction taken out, the study in r²SCAN traps a hole 1.64 eV from the valence-band top, at a charge of −1. Methods can differ by half an eV or more on such a carrier, even on one structure.", "At a charge of −1 the defect can capture an electron from the conduction-band bottom, which frees 1.64 eV. The atoms then move, by 2.9 amu^½ Å in mass-weighted distance, and give 1.06 eV to phonons, so the emission peaks at 0.59 eV. Of that relaxation, 0.34 eV is the correction for the cell's size, mostly for the ions' polarisation beyond it. The motion and its forces are only those within the cell. By the forces that set off that motion, the phonons' mean energy is 45 meV, and so the Huang–Rhys factor is 23. That makes the band 0.51 eV wide at half its height in the cold, and 0.61 eV at 300 K. The two states' parabolas cross 0.08 eV up, which is the classical barrier to capture without light. Any error in HSE06's gap passes into these energies. Stiff modes rule the phonons' mean energy, so the Huang–Rhys factor is a lower bound. By these energies so much of what the capture frees goes to phonons that it would hardly give light, so its peak and width are only for information. This hybrid's light, as it's calculated here, wasn't checked against measurement.", "HSE06 often makes so wide a gap too narrow, by a few tenths of an eV or, in the widest, by over 2 eV, so levels may lie further from one edge or both than is given, and one just inside the true gap may be missed.", "The search can miss holes that are trapped on separate anions, and the hybrid was given a further start for them only where its notes say so, on one choice of atoms. So a state with several holes may lie lower than any here, by some tenths of an eV or more, which would move or add levels on the valence band's side.", "A further hole began with its spin parallel to the others. "], "on DD-RSH-CAM": ["Our DFT code then relaxed the perfect cell and five of the defect's structures in DD-RSH-CAM, on the same lattice. The perfect cell's atoms moved by up to 0.02 Å, which gained 0.05 eV, and the defect's structures were given the same moves beforehand. The valence-band top and the gap of 4.49 eV are DD-RSH-CAM's by our DFT code for the crystal's own cell, whose atoms were relaxed likewise, but on a k-mesh and with its symmetry kept. That widened the gap by 0.06 eV. DD-RSH-CAM's share of exact exchange falls from 100% at short range to 24% at long range, which is the inverse of the crystal's electronic permittivity, and is half way between at 0.3 Å.", "At each structure's end our DFT code searched for a lower electronic state, with the net spin free. The atoms were held in that search, so it can miss a state that is lower only once they have moved. For the states that count it found none more than 0.03 eV lower.", "At a charge of 0 the defect was also relaxed from this hybrid's state at a charge of −1, with a further hole put on another O nearby, which gave the state that counts, whose gain on relaxing is from there. It takes the larger supercell's change at −1, whatever is said of its own charge.", "With r²SCAN, VASP also relaxed the states that are stable or nearly so in a larger supercell, of 175 atoms whose images lie 12.8 Å apart, and corrected them likewise. That changed their energies by −0.08 eV at 0, −0.05 eV at −1 and −0.07 eV at −2. DD-RSH-CAM wasn't run in that cell, and its energies at those charges are given the same changes. Any other charge takes the change of the nearest one that was repeated without a trapped carrier. Where its own hole is spread and not trapped, that state takes the change of the one without it.", "As the Fermi level rises through the gap, the defect's charge goes from 0 to −1, then −2. (0/−1) lies 1.81 eV above the valence-band top and 2.68 eV below the conduction-band bottom. (−1/−2) lies 2.80 eV above the valence-band top and 1.68 eV below the conduction-band bottom. No positive state was found to be stable in the gap.", "Counting from the valence-band top, the study from r²SCAN's energies, in HSE06's gap of 3.0 eV, has (0/−1) unsettled at 0.01 eV; (−1/−2) at 1.64 eV. That study's energy at a charge of −1 isn't plain r²SCAN's, whose self-interaction tends to spread a carrier. The trapped hole's energy is taken from its orbital, as calculated in the same structure without that carrier.", "At a charge of −2, it has 5 O at 2.15 to 2.29 Å, where Ga had 5 O at 1.91 to 1.96 Å. At a charge of −1, with one unpaired electron and 89% of the atoms' spin on one O, it has 5 O at 2.10 to 2.42 Å, where Ga had 5 O at 1.91 to 1.96 Å. At a charge of 0, with two unpaired electrons and 85% of the atoms' spin on two O, it has 5 O at 2.10 to 2.26 Å, where Ga had 5 O at 1.91 to 1.96 Å.", "The defect's own relaxation in DD-RSH-CAM gained 0.56 eV at 0, 0.07 eV at −1 and 0.05 eV at −2. With self-interaction taken out, the study in r²SCAN traps a hole 1.64 eV from the valence-band top, at a charge of −1. Methods can differ by half an eV or more on such a carrier, even on one structure.", "At a charge of 0 the defect can capture an electron from the conduction-band bottom, which frees 2.68 eV. The atoms then move, by 2.2 amu^½ Å in mass-weighted distance, and give 1.15 eV to phonons, so the emission peaks at 1.53 eV. Of that relaxation, 0.34 eV is the correction for the cell's size, mostly for the ions' polarisation beyond it. The motion and its forces are only those within the cell. By the forces that set off that motion, the phonons' mean energy is 49 meV, and so the Huang–Rhys factor is 24. That makes the band 0.56 eV wide at half its height in the cold, and 0.65 eV at 300 K. The two states' parabolas cross 0.51 eV up, which is the classical barrier to capture without light. Any error in DD-RSH-CAM's gap passes into these energies. Stiff modes rule the phonons' mean energy, so the Huang–Rhys factor is a lower bound. This hybrid's light, as it's calculated here, wasn't checked against measurement.", "In our tests on oxides of Zn, Cd or main-group metals, DD-RSH-CAM's gap was usually wider than the measured one, in nine of them by 0.7 eV on average. So this gap may be too wide, and levels may lie nearer one edge or both than is given.", "The search can miss holes that are trapped on separate anions, and the hybrid was given a further start for them only where its notes say so, on one choice of atoms. So a state with several holes may lie lower than any here, by some tenths of an eV or more, which would move or add levels on the valence band's side.", "A further hole began with its spin parallel to the others. "]}, "run_times": ["HSE06 single point, with a search for lower states, in our DFT code (63 atoms): 162 s on 8 vCPUs (AMD EPYC).", "HSE06 relaxation, with a search for lower states, in our DFT code, 6 runs (63 atoms): 95 to 1,179 s each on 8 vCPUs (AMD EPYC).", "HSE06 band edges of the host in our DFT code (7 atoms): 11 s on 16 vCPUs (AMD EPYC).", "HSE06 relaxation of the host's own cell in our DFT code (7 atoms): 36 s on 8 vCPUs (AMD EPYC).", "HSE06 band edges of the host in our DFT code (7 atoms): 19 s on 8 vCPUs (AMD EPYC).", "DD-RSH-CAM single point, with a search for lower states, in our DFT code, 2 runs (63 atoms): 220 to 504 s each on 8 vCPUs (AMD EPYC).", "DD-RSH-CAM relaxation, with a search for lower states, in our DFT code, 6 runs (63 atoms): 203 to 3,056 s each on 8 vCPUs (AMD EPYC, Intel Xeon).", "DD-RSH-CAM band edges of the host in our DFT code (7 atoms): 19 s on 16 vCPUs (AMD EPYC).", "DD-RSH-CAM relaxation of the host's own cell in our DFT code (7 atoms): 60 s on 8 vCPUs (AMD EPYC).", "DD-RSH-CAM band edges of the host in our DFT code (7 atoms): 63 s on 8 vCPUs (Intel Xeon).", "HSE06 single point, with a search for lower states, in our DFT code (63 atoms): 10 s on one H200.", "HSE06 single point of a reference in our DFT code, 2 runs (1 to 4 atoms): 18 to 37 s each on 8 vCPUs (AMD EPYC).", "r²SCAN single point, with a search for lower states, in our DFT code, 4 runs (63 atoms): 34 to 51 s each on 8 vCPUs (AMD EPYC).", "r²SCAN single point of a reference in our DFT code, 2 runs (1 to 4 atoms): 4 s each on 8 vCPUs (AMD EPYC)."]}